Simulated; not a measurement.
{"formula": "AgVF6", "space_group": "C2/m", "property": "band gap under pressure", "method": {"name": "r²SCAN, from cells of slightly less and more volume with the shape and atoms relaxed, at 0 K", "program": "dft", "known_error": "In our tests of r²SCAN on nine mostly stiff crystals without moments, the gap's dE/d ln V was on average 1.0 eV from the measured one and its dE/dP 7 meV per GPa, though a soft crystal's error per GPa can be many times that."}, "notes": ["The remaining notes are on the crystal's structure and ground state.", "r²SCAN puts Cu's and Ag's filled d levels too high, so such a compound's gap is typically 1 to 2 eV too narrow, and can close."], "caution": "Some of these results are doubtful; see the notes after them.", "structure": {"cell": {"a": 8.079, "b": 6.165, "c": 5.184, "beta": 116.81}, "sites": [["Ag", "2a", 0, 0, 0], ["V", "2d", 0, 0.5, 0.5], ["F", "4i", 0.271, 0, 0.4714], ["F", "8j", 0.0702, 0.2954, 0.7736]], "relaxed_in": "r²SCAN", "starting_structure": "a calculated one, made by putting other elements into a structure from the Materials Project or the Crystallography Open Database and relaxing it with the learned potential PET-OMat"}, "values": {"gap_slope_with_pressure_meV_per_GPa": -30.8, "gap_slope_with_log_volume_eV": 0.18, "least_direct_gap_slope_with_log_volume_eV": 0.18, "hydrostatic_bulk_modulus_GPa": 5.8}, "ground_state": {"method": "r²SCAN", "program": "dft", "energy_above_hull_meV_per_atom": 9, "band_gap_eV": 1.1, "magnetic_order": "none"}, "notes_on_the_results": {"notes": ["With 2% less and more volume (steps of 0.02 in ln V), and the shape and atoms relaxed, the pressure changes by +0.13 and −0.10 GPa, which is a bulk modulus of 5.8 GPa. Each 1% of volume changes a by 1.32%, b by −0.32% and c by 0.54%, and the angles too.", "The r²SCAN gap changes by −2 meV when squeezed and by +6 meV when stretched, so dE/d ln V is 0.18 eV and dE/dP is −30.8 meV per GPa. The two sides differ, so that slope is rough.", "The gap stays direct, so the least direct gap has nearly the same slope.", "Its elastic constants didn't settle whether the structure is mechanically stable, and these results are for it with its symmetry kept.", "A slope of under 1 eV in the volume is within the method's error, so even its sign is unsure.", "The remaining notes are on the crystal's structure and ground state.", "The crystal's relaxation moved far from the starting structure.", "The crystal lies 9 meV per atom above another structure of this formula, one from Alexandria in space group R-3."]}, "run_times": {"this_property": ["r²SCAN relaxation in a fixed cell, 7 runs (8 atoms, 336 k-points): from 6 s (1 step) to 13 s (4 steps) on 16 vCPUs (AMD EPYC), summing to 76 s.", "r²SCAN single point with band energies, 3 runs (8 atoms, 80 k-points): from 8 s (bands at 89 k-points) to 8 s (bands at 77 k-points) on 4 vCPUs (AMD EPYC), summing to 24 s.", "Together these used 22 vCPU-minutes."]}}